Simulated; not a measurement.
{"formula": "GeAsSe", "space_group": "Pnna", "property": "point defect", "of": {"defect": "F on Se's site"}, "method": {"name": "r²SCAN+rVV10 supercell at one k-point, searched from several starting structures in PBEsol, corrected for its size, and set against HSE06's band edges, with the energies of the states that are stable or nearly so from a larger supercell of 96 atoms", "program": "VASP 6.6.1, with our DFT code for the band edges and the permittivity, and pydefect 0.10.1 for the correction", "known_error": "Twenty donors' levels were 0.15 eV from measured ones on average, but the seven deeper than 0.1 eV were 0.4 off and the worst 1.4; formation energies were 0.5 eV off for Schottky and Frenkel pairs, nearly all in halides, and a like calculation of neutral oxygen vacancies was 0.8 eV off; those tests had no larger supercell."}, "notes": ["Charges from +1 to −1 were calculated, in a supercell of 48 atoms whose images lie 10.2 Å apart. There, at one mean-value k-point, away from Γ, VASP relaxed nine defect structures with PBEsol, and then, with r²SCAN+rVV10, the best at each charge that the defect held. A relaxation stops, often at its first step in the second functional, once it is predicted to gain under 4 meV more in the first or 8 meV in the second, and that gain is counted. One that runs out of steps may have up to 50 meV left. The size correction (after Kumagai and Oba) uses a static permittivity of 7.4 to 12.9 by axis.", "F₂ is taken as no richer than at 1000 K and 1 bar, and all else is at 0 K.", "The remaining notes are on the crystal's structure and ground state.", "The gap in r²SCAN+rVV10 is typically 20 to 30% too narrow, by our tests."], "caution": "Some of these results are doubtful; see the notes after them.", "values": {"host_band_gap_eV": 2.27, "stable_charges": [1, 0, -1], "transition_levels": [{"charges": "+1/0", "above_valence_band_eV": 1.16, "below_conduction_band_eV": 1.11}, {"charges": "0/-1", "above_valence_band_eV": 1.2, "below_conduction_band_eV": 1.07}], "formation_energy_with_fermi_level_at_valence_band_top_eV": {"+1": 0.23, "0": 1.39, "-1": 2.58}, "formation_energy_with_fermi_level_in_mid_gap_eV": 1.36, "growth_for_these_energies": {"favours_the_defect": "most", "chemical_potentials_from_elements_at_0_K_eV": {"F": -3.32, "Se": -0.5}, "in_equilibrium_with": ["solid GeAs₂ from the Materials Project", "solid GeAs from the Materials Project", "solid Ge₃F₈ from the Materials Project"]}, "unpaired_electrons": {"+1": 0, "0": 1, "-1": 0}, "capture_of_a_carrier": {"charge_before": 0, "captures": "hole", "zero_phonon_line_eV": 1.16, "relaxation_energy_eV": 0.62, "mean_phonon_energy_meV": 13, "huang_rhys_factor": 49.4, "classical_barrier_to_nonradiative_capture_eV": 0.12, "emission_peak_if_radiative_eV": 0.54, "emission_width_at_300_K_eV": 0.43}}, "structure": {"cell": {"a": 5.085, "b": 10.188, "c": 11.907}, "sites": [["Ge", "4c", 0.25, 0, 0.2343], ["Ge", "4d", 0.7052, 0.25, 0.25], ["As", "8e", 0.0785, 0.5855, 0.8688], ["Se", "8e", 0.0716, 0.6566, 0.39]], "relaxed_in": "r²SCAN+rVV10", "starting_structure": "a measured one from the Crystallography Open Database"}, "ground_state": {"method": "r²SCAN+rVV10", "program": "our DFT code", "energy_above_hull_meV_per_atom": 0, "magnetic_order": "none"}, "notes_on_the_results": {"notes": ["Aligned by the mean electrostatic potential, HSE06's valence-band top lies 0.21 eV below r²SCAN+rVV10's, and its conduction-band bottom 0.25 eV above r²SCAN+rVV10's, whose gap is 1.81 eV with the supercell's settings. Unless it is said below, a deep level stays put while those edges move, so its depth changes by that edge's shift.", "With r²SCAN+rVV10, VASP also relaxed the states that are stable or nearly so in a larger supercell, of 96 atoms whose images lie 14.4 Å apart, and corrected them likewise. That changed their energies by −0.12 eV at +1, −0.15 eV at 0 and −0.15 eV at −1. The results include those changes, while the structures, the relaxation that follows a capture and any other state's energy are the first cell's. Counting from the valence-band top, the first cell alone gave (+1/0) at 1.19 eV; (0/−1) at 1.19 eV. A still larger cell might move the formation energy by up to as much again, either way.", "At a charge of +1, it has 2 Ge at 1.93 to 2.08 Å, where Se had 2 Ge at 2.37 Å, and lies 0.8 Å off the site. At a charge of 0, with one unpaired electron and 40% of the atoms' spin on one Ge, it has 2 Ge at 1.84 to 2.49 Å, where Se had 2 Ge at 2.37 Å, and lies 0.8 Å off the site. At a charge of −1, it has 1 Ge at 1.86 Å, where Se had 2 Ge at 2.37 Å, and lies 1.1 Å off the site.", "At a charge of 0 the defect can capture a hole from the valence-band top, which frees 1.16 eV. The atoms then move, by 7.2 amu^½ Å in mass-weighted distance, and give 0.62 eV to phonons, so the emission peaks at 0.54 eV. By the forces that set off that motion, the phonons' mean energy is 13 meV, and so the Huang–Rhys factor is 49. That makes the band 0.21 eV wide at half its height in the cold, and 0.43 eV at 300 K. The two states' parabolas cross 0.12 eV up, which is the classical barrier to capture without light. Any error in HSE06's gap passes into these energies. Stiff modes rule the phonons' mean energy, so the Huang–Rhys factor is a lower bound. In our tests in GaN, this method's emission peaks were 0.15 to 0.9 eV too low.", "The charge 0 is stable by only 0.02 eV, which is within this method's error, so it may not be stable at all. Only the nearest neighbours are listed, so longer bonds may be left out."]}, "run_times": {"this_property": ["Our DFT code, r²SCAN single point (24 atoms, 16 k-points): 13 s on 4 vCPUs (AMD EPYC).", "Our DFT code, r²SCAN single point (24 atoms, 72 k-points): 9 s on 16 vCPUs (AMD EPYC).", "Our DFT code, r²SCAN single point with band energies, 3 runs (24 atoms, 16 k-points): from 11 s (bands at 36 k-points) to 13 s (bands at 52 k-points) on 16 vCPUs (AMD EPYC), summing to 36 s.", "Our DFT code, r²SCAN single point with band energies (24 atoms, 32 k-points, bands at 4 k-points): 28 s on 4 vCPUs (AMD EPYC).", "Our DFT code, HSE06 single point with band energies (24 atoms, 20 k-points, bands at 10 k-points): 6.6 min on 32 vCPUs (AMD EPYC).", "Our DFT code, r²SCAN DFPT Γ-point phonons, permittivity and Born charges with their ground state (24 atoms, 36 k-points, further k-points of its own for the field's response): 2.3 min on 16 vCPUs (AMD EPYC).", "pydefect, finite-size charge corrections, 12 runs: 2 to 3 s each on 4 vCPUs, summing to 28 s.", "Its runs, timed or not, include those on the perfect crystal, and any on an element, but not those behind its hull of competing phases."]}}